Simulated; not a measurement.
{"formula": "KMgMnCl6", "space_group": "C2/c", "property": "phonon spectrum", "method": {"name": "harmonic phonons by finite displacements in r²SCAN+U+rVV10", "program": "The DFT code for the forces and phonopy 4.13 for the interpolation, with our own scripts for the force constants and sums", "known_error": "In our tests of r²SCAN on magnetic insulators, mostly with a U, the highest optical frequency at Γ, without any longitudinal shift, was typically 1% from the measured one and at worst 35% (17 crystals), and the entropy, which lacks the spins' part, up to 22% too low (4)."}, "notes": ["The force constants are from frozen waves at 6 distinct wavevectors, on a superlattice that is at least 12 Å across.", "Its magnetic state has less symmetry than its space group, as has any distortion that comes with it, which can split modes, and where it makes two kinds of one named point, the softer is listed.", "The LO–TO splitting is from Born charges and ε∞ found by perturbation theory with PBEsol+U, on the crystal as relaxed in PBEsol+U, with a U of 3.9 eV on Mn, so the longitudinal modes and the highest frequency are less sure than the rest.", "The sums over the modes are given whether or not the crystal survives to each temperature, and leave out anharmonicity, thermal expansion and the spins' part.", "An instability between the calculated wavevectors could be missed, as could a weak one to a uniform strain.", "The Debye temperature is that of a Debye spectrum with the same mean frequency, and can lie far from the usual one, which rests on the sound waves.", "The dispersion's lines are in the reciprocal axes of the conventional cell, and run from Γ up to the wave that doubles the primitive cell. A point with * is interpolated, which is least sure for the lowest branches, and can make a real mode imaginary. At ζ = 0 the longitudinal modes have their shift for that direction.", "Wavevectors q are in the reciprocal axes of the conventional cell. After ≡ comes the shortest equivalent one.", "The remaining notes are on the crystal's structure and ground state.", "In our tests on five chlorides and bromides, the gap in r²SCAN with a U was up to 1.5 eV too narrow.", "r²SCAN+U+rVV10 can choose the wrong magnetic order, or give one to a crystal that really has none."], "caution": "Some of these results are doubtful; see the notes after them.", "structure": {"cell": {"a": 6.53, "b": 10.664, "c": 13.592, "beta": 92.51}, "sites": [["K", "4a", 0, 0, 0], ["Mg", "4e", 0, 0.3248, 0.25], ["Mn", "4e", 0, 0.6685, 0.25], ["Cl", "8f", 0.1278, 0.4905, 0.8516], ["Cl", "8f", 0.1758, 0.1829, 0.8471], ["Cl", "8f", 0.1889, 0.1852, 0.3596]], "relaxed_in": "r²SCAN+U+rVV10 (U = 1.7 eV on Mn)", "starting_structure": "a calculated one from the Alexandria database"}, "values": {"has_imaginary_modes": null, "highest_frequency_cm-1": 376, "optical_frequencies_at_gamma_cm-1": [35, 38, 41, 65, 71, 74, 77, 83, 88, 90, 99, 101, 103, 107, 111, 118, 121, 132, 133, 134, 136, 146, 158, 158, 161, 162, 166, 180, 184, 186, 192, 196, 199, 200, 207, 211, 213, 239, 242, 250, 250, 274, 278, 295, 296, 324, 325, 335, 336, 353, 375], "frequencies_at_zone_boundary_cm-1": {"q = (1, 0, 0) ≡ (0, 1, 0)": [16, 17, 30, 48, 51, 72, 74, 75, 76, 82, 92, 92, 94, 96, 107, 112, 112, 117, 119, 121, 125, 136, 136, 138, 145, 149, 152, 164, 164, 166, 169, 178, 180, 186, 195, 197, 203, 205, 207, 213, 242, 246, 260, 261, 273, 275, 309, 315, 317, 321, 347, 348, 350, 359], "q = (1, 0, 1/2) ≡ (0, 1, 1/2)": [20, 20, 45, 45, 52, 52, 74, 74, 88, 88, 89, 89, 96, 96, 102, 102, 114, 114, 122, 122, 133, 133, 138, 138, 143, 143, 160, 160, 166, 166, 172, 172, 184, 184, 196, 196, 204, 204, 210, 210, 244, 244, 261, 261, 274, 274, 312, 312, 320, 320, 347, 347, 354, 354], "q = (0, 0, 1/2)": [23, 23, 26, 26, 31, 31, 72, 72, 80, 80, 83, 83, 90, 90, 100, 100, 110, 110, 120, 120, 132, 132, 137, 137, 154, 154, 160, 160, 166, 166, 184, 184, 189, 189, 198, 198, 203, 203, 213, 213, 240, 240, 250, 250, 276, 276, 296, 296, 324, 324, 335, 335, 375, 375], "q = (1/2, 1/2, 0)": [26, 29, 35, 39, 48, 73, 75, 75, 81, 83, 86, 95, 96, 98, 104, 107, 108, 112, 123, 124, 132, 134, 136, 137, 146, 149, 155, 161, 162, 165, 180, 182, 187, 188, 200, 201, 207, 214, 221, 222, 243, 246, 250, 252, 273, 275, 310, 311, 326, 328, 341, 344, 348, 352], "q = (1/2, 1/2, 1/2)": [27, 29, 41, 43, 55, 55, 74, 76, 85, 88, 88, 90, 94, 94, 100, 103, 111, 114, 124, 130, 133, 134, 139, 139, 144, 148, 155, 157, 163, 164, 181, 182, 187, 188, 200, 201, 209, 213, 222, 222, 244, 244, 250, 252, 274, 274, 310, 312, 326, 327, 342, 344, 350, 350]}, "dispersion_cm-1": {"(ζ, 0, 0)": {"ζ = 0": [0, 0, 0, 35, 38, 41, 65, 71, 74, 77, 83, 88, 90, 99, 103, 105, 107, 111, 118, 125, 132, 133, 135, 137, 146, 158, 161, 161, 162, 166, 184, 186, 192, 192, 196, 200, 206, 207, 211, 227, 239, 242, 250, 274, 278, 279, 295, 296, 325, 326, 335, 336, 359, 375], "ζ = 1/2*": [37, 39, 42, 49, 53, 64, 68, 74, 77, 79, 87, 87, 93, 96, 100, 102, 115, 116, 126, 126, 127, 133, 134, 140, 147, 149, 150, 151, 173, 176, 180, 180, 192, 192, 195, 197, 207, 207, 228, 229, 244, 245, 254, 259, 273, 274, 304, 305, 320, 321, 346, 347, 351, 354], "ζ = 1": [16, 17, 30, 48, 51, 72, 74, 75, 76, 82, 92, 92, 94, 96, 107, 112, 112, 117, 119, 121, 125, 136, 136, 138, 145, 149, 152, 164, 164, 166, 169, 178, 180, 186, 195, 197, 203, 205, 207, 213, 242, 246, 260, 261, 273, 275, 309, 315, 317, 321, 347, 348, 350, 359]}, "(0, ζ, 0)": {"ζ = 0": [0, 0, 0, 35, 38, 41, 65, 71, 74, 80, 83, 88, 98, 100, 101, 104, 107, 111, 118, 121, 132, 133, 134, 135, 146, 158, 158, 161, 162, 166, 181, 184, 186, 192, 196, 199, 200, 208, 211, 213, 239, 242, 250, 250, 274, 278, 296, 322, 324, 325, 336, 342, 353, 375], "ζ = 1/2*": [14, 26, 33, 38, 55, 66, 68, 70, 75, 77, 83, 85, 89, 92, 102, 105, 105, 114, 115, 125, 130, 140, 144, 144, 146, 150, 156, 160, 162, 163, 181, 181, 187, 188, 195, 197, 198, 198, 209, 214, 243, 243, 254, 255, 274, 276, 307, 316, 326, 329, 343, 347, 352, 354], "ζ = 1": [16, 17, 30, 48, 51, 72, 74, 75, 76, 82, 92, 92, 94, 96, 107, 112, 112, 117, 119, 121, 125, 136, 136, 138, 145, 149, 152, 164, 164, 166, 169, 178, 180, 186, 195, 197, 203, 205, 207, 213, 242, 246, 260, 261, 273, 275, 309, 315, 317, 321, 347, 348, 350, 359]}, "(0, 0, ζ)": {"ζ = 0": [0, 0, 0, 35, 38, 41, 69, 74, 74, 77, 83, 88, 90, 99, 101, 103, 107, 111, 118, 121, 132, 133, 135, 135, 146, 158, 160, 161, 162, 173, 184, 186, 186, 192, 196, 199, 200, 207, 211, 215, 239, 242, 250, 250, 274, 278, 295, 296, 324, 325, 335, 336, 371, 375], "ζ = 1/4*": [12, 13, 17, 32, 34, 39, 70, 73, 76, 78, 82, 89, 90, 95, 99, 101, 109, 111, 119, 121, 132, 134, 136, 136, 148, 157, 160, 161, 163, 171, 184, 185, 187, 191, 197, 199, 201, 205, 212, 214, 239, 241, 250, 250, 275, 277, 296, 296, 324, 325, 335, 336, 372, 375], "ζ = 1/2": [23, 23, 26, 26, 31, 31, 72, 72, 80, 80, 83, 83, 90, 90, 100, 100, 110, 110, 120, 120, 132, 132, 137, 137, 154, 154, 160, 160, 166, 166, 184, 184, 189, 189, 198, 198, 203, 203, 213, 213, 240, 240, 250, 250, 276, 276, 296, 296, 324, 324, 335, 335, 375, 375]}}, "density_of_states": {"bin_width_cm-1": 20, "percent_of_modes": [1, 5, 4, 8, 9, 8, 8, 9, 6, 9, 6, 2, 7, 4, 0, 4, 4, 6, 1]}, "mean_frequency_cm-1": 171, "mean_frequency_by_element_cm-1": {"K": 112, "Mg": 241, "Mn": 208, "Cl": 164}, "debye_temperature_of_the_mean_frequency_K": 329, "widest_gap_cm-1": 9, "branch_groups": [{"branches": 40, "range_cm-1": [0, 233], "kinetic_energy_percent": {"Cl": 70, "K": 15}}, {"branches": 6, "range_cm-1": [239, 286], "kinetic_energy_percent": {"Cl": 80, "Mg": 17}}, {"branches": 8, "range_cm-1": [295, 376], "kinetic_energy_percent": {"Cl": 39, "Mg": 34, "Mn": 27}}], "zero_point_energy_meV_per_atom": 31.9, "vibrational_free_energy_meV_per_atom": {"50 K": 31, "100 K": 26, "200 K": 6, "298 K": -26, "600 K": -164, "1000 K": -408}, "vibrational_entropy_J_per_K_mol_atoms": {"50 K": 4.9, "100 K": 13.0, "200 K": 26.1, "298 K": 35.1, "600 K": 51.8, "1000 K": 64.4}, "isochoric_heat_capacity_J_per_K_mol_atoms": {"50 K": 7.9, "100 K": 15.6, "200 K": 21.5, "298 K": 23.3, "600 K": 24.5, "1000 K": 24.8}, "isochoric_specific_heat_at_298_K_J_per_g_K": 0.632, "mean_on_site_force_constant_N_per_m": {"K": 33, "Mg": 96, "Mn": 181, "Cl": 71}, "rms_displacement_along_one_axis_at_298_K_Å": null, "rms_displacement_along_one_axis_at_0_K_Å": null, "rms_displacement_by_axis_at_298_K_Å": null}, "ground_state": {"method": "r²SCAN+U+rVV10", "program": "dft", "energy_above_hull_meV_per_atom": 35, "magnetic_order": "ferromagnetic", "kind_of_order_is_decided_in_this_method": false}, "notes_on_the_results": {"notes": ["The optical frequencies at Γ are without the shift of the longitudinal modes, which takes none above the highest.", "The zone's boundary is listed only where a wave doubles the cell. The softest mode there has 68% of its kinetic energy on Cl, 16% on K and 11% on Mn.", "A mode at Γ or on the zone's boundary is too soft, beside the calculation's noise, to be sure of its frequency or that it's real, so the displacements are unsettled and may be far off, and the sums at 50 to 200 K are less sure than the rest.", "The forces are those of its calculated ferromagnetic order at 0 K.", "The remaining notes are on the crystal's structure and ground state.", "The crystal's relaxation began in space group P-31c with 18 atoms in the primitive cell, and didn't keep that symmetry.", "The magnetic order is undecided, since the lowest states are too close to rank with confidence.", "The gap depends on the order: in r²SCAN+U+rVV10 and on the same k-points, another state, with opposed spins and no net moment, has a gap that is 0.05 eV wider."]}, "run_times": {"this_property": ["r²SCAN+U+rVV10 single point, 244 runs (spin-polarised): from 29 s (18 atoms, 128 k-points) to 10 min (36 atoms, 64 k-points) on 16 vCPUs, summing to 11 h.", "PBEsol+U single point, 4 runs (18 atoms, spin-polarised): from 7 s (12 k-points, light settings) to 35 s (24 k-points) on 4 vCPUs, summing to 68 s.", "PBEsol+U single point, 2 runs (18 atoms, 96 k-points, spin-polarised): 9 to 16 s each on 16 vCPUs.", "PBEsol+U search for the lowest filling of the orbitals, 2 runs (18 atoms, 9 k-points, spin-polarised, light settings): 9 to 15 s each on 4 vCPUs (AMD EPYC).", "PBEsol+U relaxation (18 atoms, 48 k-points, spin-polarised, 8 steps): 29 s on 16 vCPUs (AMD EPYC).", "PBEsol+U single point with band energies, 3 runs (18 atoms, 96 k-points, spin-polarised): from 23 s (bands at 97 k-points) to 44 s (bands at 9 k-points) on 16 vCPUs, summing to 97 s.", "PBEsol+U DFPT permittivity and Born charges with their ground state (18 atoms, 96 k-points, further k-points of its own for the field's response, spin-polarised): 1.7 min on 16 vCPUs (AMD EPYC).", "phonopy, phonon spectrum and thermal properties from given force constants (18 atoms): 4 s on 4 vCPUs (AMD EPYC).", "phonopy, phonon density of states from given force constants (18 atoms): 2 s on 4 vCPUs (AMD EPYC).", "phonopy, phonon dispersion from given force constants (18 atoms): 1 s on 4 vCPUs (AMD EPYC).", "Together these used 175 vCPU-hours."]}}